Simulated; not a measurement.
{"formula": "MgMn5Rh6", "space_group": "Immm", "property": "altermagnetism and spin splitting", "method": {"name": "r²SCAN", "program": "dft", "known_error": "Its classing of a given order agreed with a second analysis for all 137 antiferromagnets in our tests, so it is as sure as the calculated order and structure."}, "notes": ["These values belong to the calculated collinear order, which may well not be the real one, and another order would have others.", "The remaining notes are on the crystal's structure and ground state.", "r²SCAN can give a metal moments that are too large, or that the real one lacks, and can choose the wrong order.", "r²SCAN's large moments on Mn made several metals' volumes over 5% too large in our tests."], "values": {"is_altermagnet": false, "largest_spin_moment_within_a_sphere_μB": 3.86}, "structure": {"cell": {"a": 4.268, "b": 6.141, "c": 12.867}, "sites": [["Mg", "2a", 0, 0, 0], ["Mn", "2d", 0.5, 0, 0.5], ["Mn", "4i", 0, 0, 0.3342], ["Mn", "4j", 0.5, 0, 0.1645], ["Rh", "4h", 0, 0.2453, 0.5], ["Rh", "8l", 0, 0.2534, 0.1699]], "relaxed_in": "r²SCAN", "starting_structure": "a calculated one from the Alexandria database"}, "ground_state": {"method": "r²SCAN", "program": "dft", "energy_above_hull_meV_per_atom": 0, "magnetic_order": "antiferromagnetic"}, "notes_on_the_results": {"notes": ["In the calculated order, spins are parallel out to 3.02 Å, and opposed in all of the Mn2–Mn3 pairs at 3.05 Å and in none at 3.07 Å. An element's sites are numbered as they come in the structure. The real crystal's pattern can be another.", "It isn't an altermagnet, since a translation takes one spin's atoms to the other's, which makes the two spins' bands the same at every k-point. None of the orders that were searched is one."]}}